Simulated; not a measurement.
{"fragment": "CH3CHC", "formula": "C3H4", "face": "Mo₃Si(110)", "about": "Part of a network of reactions for the thermal atomic layer deposition of Mo3Si on itself. The slab was cut from the crystal at rev-vdW-DF2's lattice (a = 4.891 Å), and is 6.7 Å thick, with its lowest 44% of atoms held and Si outermost. In rev-vdW-DF2 it had the lowest surface energy of 15 endings of 5 low-index faces that aren't polar, each in its smallest cell, at chemical potentials midway between those of the film's equilibria with its two neighbouring solids. In rev-vdW-DF2's tests of this slab with Cl, CO and an adatom, a finer k-mesh than the energies' moved an energy of adsorption by up to 0.008 eV (0.5%), a wider cell (where the site was the same) by 0.005 eV (0.3%), and more held layers by 0.05 eV (3.1%), where the percentages are of those energies' mean size.", "method": "Plane-wave PAW DFT. rev-vdW-DF2 made the structures and vibrations, from starts that learned potentials proposed, and r²SCAN+rVV10, optB88-vdW and RPBE are single points on those structures. optB88-vdW is close kin to rev-vdW-DF2, so their agreement shows little, and RPBE has no dispersion, so it binds large fragments too weakly. A star marks what is adsorbed. Each fragment is alone in its cell on a clean face, where a film that grows is crowded and rough. Energies are electronic, with no zero-point energy unless they say so. The slab is Mo48Si24, with its lowest 32 atoms held, in a cell of 1.35 nm² by 25 Å, with a dipole correction. Its k-mesh is 2×2 shifted for structures and 3×3 shifted for energies, which are extrapolated from a Gaussian smearing of 0.2 eV. Each energy had a search for lower electronic states. rev-vdW-DF2's also tested for a magnet, and the other methods have spin only where it found one. Free molecules and solids were relaxed in rev-vdW-DF2 too, in cells and meshes of their own, and each method has one cutoff for them and the slab. Atoms count as bonded within 1.22 times the sum of their covalent radii plus 0.1 Å, and hollows of different stacking aren't told apart. Wavenumbers are with the slab held still, so by the reduced mass the stretch of a bond to one of its atoms is too low, by up to about half where that atom is much the lighter.", "search": "The learned potential PET-MAD relaxed 112 starts, which were made by docking it at random sites. It then tried 64 changes to the lowest. Another learned potential relaxed 144 more starts. DFT relaxed 4 of the proposed structures.", "known_errors": ["Against 9 binding energies of H, O and small molecules on Ru, Rh and Ir, derived from measurements, the mean absolute error was 0.33 eV (29% of the mean size) in rev-vdW-DF2, 0.49 (43%) in r²SCAN+rVV10, 0.33 (29%) in optB88-vdW and 0.29 (25%) in RPBE. In rev-vdW-DF2, all of them were too strong. RPBE's error is mostly that of NH₃ and two alkanes, which it binds too weakly or not at all. In rev-vdW-DF2, 7 differences between them of over 0.2 eV (0.61 on average) were 25% off, and 100% had the right sign. So rev-vdW-DF2 missed our pass mark (0.2 eV and 25%, with differences under 50% off and 85% right in sign). Trends between faces are barely tested. No measured case had a halogen, a precursor or a large ligand, or was on Mo or a compound.", "A random 75 early fragments were searched again, about three times as hard and from another seed. In rev-vdW-DF2 that found a state over 0.1 eV lower (3% of a mean formation energy) in 6 of them, by at most 0.8 eV. The larger ones among them had had about 50 to 65 starts on PET-MAD, where later ones have 112."], "formation_energy_eV": {"reaction": "3 CH4(g) → CH3CHC* + 4 H2(g)", "rev-vdW-DF2": 2.59, "r²SCAN+rVV10": 3.01, "optB88-vdW": 2.58, "RPBE": 3.55, "range": "0.97 eV, 33% of their mean size (0.43 eV without RPBE)", "signs": "agree"}, "in_rev-vdW-DF2": {"bonded": "C to 2 Mo and 1 Si; C to 1 Mo", "bonds_to_the_slab_Å": {"C1–Si(s)": [1.86], "C1–Mo(s)": [2.15, 2.27], "C2–Mo(s)": [2.47]}, "own_bonds_Å": {"C1–C2": 1.4, "C2–H3": 1.1, "C2–C4": 1.51, "C4–H5": 1.1, "C4–H6": 1.1, "C4–H7": 1.1}, "bader_charge_e": -1.2, "bader_charges_e": {"C1": -1.16, "C2": -0.11, "H3": 0.02, "C4": 0.03, "H5": 0.01, "H6": 0.0, "H7": 0.01}, "work_function_eV": {"clean": 4.7, "with_it": 4.53}, "d_band_centre_of_the_bonded_atoms_when_clean_eV": -0.28, "largest_move_of_a_slab_atom_Å": 0.17, "wavenumbers_cm-1": "113 118 187 242 268 403 504 553 796 910 1003 1059 1242 1348 1389 1420 1437 2911 2970 2980 3008", "poses_and_their_eV_above_it_on_the_structures_mesh": [["C to 2 Mo and 1 Si; C to 1 Mo", 0.0], ["C to 2 Mo and 1 Si; C to 1 Mo", 0.08], ["C to 2 Mo and 1 Si; C to 1 Mo", 0.18]], "structure_Å": "C1 0.00 0.00 1.01; C2 1.01 -0.41 1.89; H3 0.96 -1.43 2.29; C4 1.86 0.54 2.69; H5 1.34 0.79 3.63; H6 2.05 1.48 2.15; H7 2.83 0.08 2.96; Mo(s) -1.38 -0.73 -0.46; Mo(s) 1.61 -0.53 -0.50; Si(s) 0.00 1.58 0.02"}, "run_times": ["a search for a fragment's poses with the learned potential PET-MAD (79 atoms): 485 s on 16 vCPUs (AMD EPYC).", "relaxations with a learned potential, and not DFT (79 atoms): 38 s on one shared H100.", "rev-vdW-DF2 relaxation of a slab, 5 runs (72 to 79 atoms): 31 to 264 s each on 16 vCPUs (AMD EPYC, Intel Xeon).", "rev-vdW-DF2 single point on a slab, with a search for lower electronic states, 3 runs (72 to 79 atoms): 15 to 250 s each on 16 vCPUs (AMD EPYC).", "r²SCAN+rVV10 single point on a slab, with a search for lower electronic states, 2 runs (72 to 79 atoms): 108 to 219 s each on 16 vCPUs (AMD EPYC).", "optB88-vdW single point on a slab, with a search for lower electronic states, 2 runs (72 to 79 atoms): 43 to 191 s each on 16 vCPUs (AMD EPYC, Intel Xeon).", "RPBE single point on a slab, with a search for lower electronic states, 2 runs (72 to 79 atoms): 35 to 91 s each on 16 vCPUs (AMD EPYC).", "rev-vdW-DF2 force constants of an adsorbate by finite differences in the DFT code, 2 runs (79 atoms): 259 to 484 s each on 16 vCPUs (AMD EPYC)."]}